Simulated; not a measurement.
{"formula": "Ag5CuSe4", "space_group": "Immm", "property": "plasma frequency and Fermi velocity", "method": {"name": "r²SCAN", "program": "The DFT code and BoltzTraP2 26.3.1", "known_error": "In our tests on 28 metals, its plasma frequencies missed the measured ones by 13% in the median and were mostly too high, most of all in the magnets Fe and FeSn, at 1.7 and 2.6 times the measured."}, "notes": ["BoltzTraP2 interpolated the bands from 1151 irreducible k-points. The sums over the Fermi surface are at 300 K, without spin–orbit coupling. The plasma frequency is Drude's, unscreened. All electrons are taken to have one mean free path λ, which isn't calculated. Correlations that make electrons heavier are left out."], "values": {"plasma_frequency_eV": 3.68, "rms_fermi_velocity_1e5_m_per_s": 5.0, "resistivity_times_mean_free_path_1e-16_ohm_m2": 20.5, "lowest_plasma_frequency_eV": 2.52, "highest_plasma_frequency_eV": 4.51, "resistivity_times_mean_free_path_along_best_axis_1e-16_ohm_m2": 15.0, "resistivity_times_mean_free_path_along_worst_axis_1e-16_ohm_m2": 37.0}, "structure": {"cell": {"a": 3.714, "b": 7.25, "c": 15.307}, "sites": [["Ag", "2a", 0, 0, 0], ["Ag", "8l", 0, 0.2982, 0.33], ["Cu", "2d", 0.5, 0, 0.5], ["Se", "4h", 0, 0.2284, 0.5], ["Se", "4j", 0.5, 0, 0.3093]], "relaxed_in": "r²SCAN", "starting_structure": "a calculated one from the Alexandria database"}, "ground_state": {"method": "r²SCAN", "program": "dft", "energy_above_hull_meV_per_atom": 83, "magnetic_order": "none"}, "notes_on_the_results": {"notes": ["The plasma frequency is 4.51 eV along a, 3.73 along b and 2.52 along c, with a root mean square of 3.68. On their own k-mesh, these sums have 0.43 states per eV and atom at the Fermi level.", "The resistivity times λ is 15.0 × 10⁻¹⁶ Ω m² along a, 19.0 along b and 37.0 along c, with a harmonic mean of 20.5."]}, "run_times": {"this_property": ["r²SCAN single point with band energies, 8 runs (10 atoms, 288 k-points): from 8 s (bands at 76 k-points) to 24 s (bands at 320 k-points) on 16 vCPUs, summing to 2.4 min.", "BoltzTraP2, band interpolation and Boltzmann transport, 4 runs (10 atoms, 4 bands): from 4 s (76 irreducible k-points) to 8 s (1,151 irreducible k-points) on 4 vCPUs (Intel Xeon), summing to 21 s.", "Together these used 39 vCPU-minutes."]}}